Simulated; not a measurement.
{"formula": "Rb3Ce3TiTe8", "space_group": "R-3m", "property": "orbital make-up of the electronic states", "method": {"name": "r²SCAN+rVV10, with Löwdin's projections of the states", "program": "our DFT code", "known_error": "In our tests on 61 crystals, our DFT code and VASP agreed within 0.05 eV on a centre and 1 point on a share nine times in ten, but another choice of orbitals often changes a share by 10 to 60% of itself, and typically moves a centre by 0.1 eV, or by 0.3 for an early metal's d and 0.7 for a metal's p."}, "notes": ["Our DFT code projects the states on free atoms' orbitals, made orthogonal by Löwdin's method, and our own script averages over energy, so counts and shares are approximate.", "A shell's centre is the mean energy of the middle 80% of its filled states, over all its element's atoms, and its marks are the means around their 10% and 90% points. Its count includes its share of the bonds, so a formally empty shell has one too.", "Energies are from the valence-band top, and states are counted down to −12 eV, or −17 for Rb 4p, Ce 5d, Ti 3d, Te 5s and Te 5p. A shell may have gaps between its marks, so its centre is a mean and needn't be a level. Weight in a distant band can pull a mark far out, and the centre too.", "The shares of the highest filled and the lowest empty state are means over any states that are degenerate with them. Those within 0.3 eV can differ, since a flatter band nearby can outweigh that state.", "The rest of the states lies in shells that aren't named, such as most elements' outer s, or in no orbital, as between the atoms. Most metals' empty p shells aren't projected on, so their neighbours' counts and shares take in part of that weight.", "The d shell of Ce is wide enough to take in part of the neighbours' states, so its weight in the filled states can be too high.", "These states are calculated without spin–orbit coupling, which would split Ce 4f, Rb 4p and Te 5p.", "The remaining notes are on the crystal's structure and ground state.", "r²SCAN leaves the 4f electron of trivalent Ce at the Fermi level, which can make an insulator a metal. A partly filled 4f shell has several states in r²SCAN, and a calculation can end in one that is up to 0.1 eV per atom above the lowest.", "Beside the open 4f shell of trivalent Ce, Eu or Yb, the gap in r²SCAN+rVV10 usually opens at the 4f levels, and was 4 to 8 times too narrow in our tests on five oxides.", "r²SCAN+rVV10 can choose the wrong magnetic order, or give one to a crystal that really has none."], "caution": "The crystal's structure or ground state is in some doubt; see the notes after the results.", "values": {"filled_shells": {"Rb 4p": {"electrons_per_atom": 6.0, "centre_eV": -11.74, "lower_mark_eV": -11.9, "upper_mark_eV": -11.3}, "Ce 5d": {"electrons_per_atom": 1.8, "centre_eV": null, "lower_mark_eV": null, "upper_mark_eV": -1.6}, "Ce 4f": {"electrons_per_atom": 1.2, "centre_eV": -0.15, "lower_mark_eV": -1.4, "upper_mark_eV": 0.0}, "Ti 3d": {"electrons_per_atom": 2.6, "centre_eV": -2.59, "lower_mark_eV": -4.7, "upper_mark_eV": -2.0}, "Te 5s": {"electrons_per_atom": 1.7, "centre_eV": -10.61, "lower_mark_eV": -11.3, "upper_mark_eV": -10.2}, "Te 5p": {"electrons_per_atom": 4.7, "centre_eV": -2.22, "lower_mark_eV": -3.3, "upper_mark_eV": -1.2}}, "shares_within_0.3_eV_of_the_valence_band_top_percent": {"Ce 4f": 99}, "shares_within_0.3_eV_of_the_conduction_band_bottom_percent": {"Ti 3d": 78, "Te 5p": 10, "Ce 4f": 4, "Ce 5d": 3, "the rest": 3}, "shares_of_the_highest_filled_state_percent": {"Ce 4f": 100}, "shares_of_the_lowest_empty_state_percent": {"Ti 3d": 76, "Ce 5d": 12, "Te 5p": 7, "the rest": 4}}, "structure": {"cell": {"a": 9.01, "c": 25.835}, "sites": [["Rb", "9d", 0.5, 0, 0.5], ["Ce", "9e", 0.5, 0, 0], ["Ti", "3a", 0, 0, 0], ["Te", "6c", 0, 0, 0.263], ["Te", "18h", 0.15, 0.85, 0.0637]], "relaxed_in": "r²SCAN+rVV10", "starting_structure": "a calculated one from the Alexandria database"}, "ground_state": {"method": "r²SCAN+rVV10", "program": "our DFT code", "energy_above_hull_meV_per_atom": 79, "magnetic_order": "antiferromagnetic", "kind_of_order_is_decided_in_this_method": false}, "notes_on_the_results": {"notes": ["Part of Ce 5d lies far down, among the s bands, which pull its lower mark down to −9.4 eV, and can pull its centre too, which comes out at −3.00 eV, so neither is given as a value.", "The highest energy at which Rb 4p holds most of the states is −11.59 eV, and the next band begins 0.15 eV above that.", "The remaining notes are on the crystal's structure and ground state.", "The magnetic order is undecided, since the lowest states are too close to rank with confidence.", "The ground state's band edges weren't searched for again with spin–orbit coupling, so its gap with that may be too wide."]}, "run_times": {"this_property": ["Our DFT code, r²SCAN+rVV10 single point with density of states (30 atoms, 36 k-points, 180-point k-mesh for the density of states, spin-polarised): 28 min on 16 vCPUs (AMD EPYC)."]}}